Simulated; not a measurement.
{"formula": "Cs2DyCl5", "space_group": "Pnma", "property": "lattice thermal conductivity", "of": {"temperature_K": 300}, "method": {"name": "harmonic phonons by finite displacements in r²SCAN+rVV10", "program": "Our DFT code for the forces and phonopy 4.13 for the interpolation, with our own scripts for the force constants and sums", "known_error": "In our tests of r²SCAN, 11 of 136 crystals with a measured structure had an imaginary mode, and in 7 crystals whose lowest mode was at 20i to 73i cm⁻¹, VASP's lay within 9 cm⁻¹ of it."}, "notes": ["Our tests of these vibrations against measurement had no crystal with a partly filled 4f shell in the core.", "The remaining notes are on the crystal's structure and ground state.", "Dy is calculated as trivalent, with its 4f electrons held in the core, so their moment and levels are left out. Its PAW file is pslibrary's, regenerated with an added f projector that was set by agreement with VASP.", "The gap in r²SCAN+rVV10 is usually too narrow, but the 4f levels that are left out, above all Pr's and Tb's, can really lie inside a wide gap, and make the real one narrower still."], "values": {"conductivity_W_per_m_K": null}, "structure": {"cell": {"a": 9.359, "b": 7.399, "c": 15.139}, "sites": [["Cs", "4c", 0.029, 0.25, 0.2087], ["Cs", "4c", 0.3299, 0.25, 0.9157], ["Dy", "4c", 0.3162, 0.25, 0.5668], ["Cl", "4a", 0, 0, 0], ["Cl", "4c", 0.205, 0.25, 0.4075], ["Cl", "4c", 0.4837, 0.25, 0.7029], ["Cl", "8d", 0.1577, 0.5093, 0.6204]], "relaxed_in": "r²SCAN+rVV10", "starting_structure": "a measured one from the Crystallography Open Database"}, "ground_state": {"method": "r²SCAN+rVV10", "program": "our DFT code", "energy_above_hull_meV_per_atom": 0, "magnetic_order_without_4f_moments": "none"}, "notes_on_the_results": {"notes": ["No conductivity was calculated, since the Boltzmann equation needs every phonon to be real.", "There are imaginary modes at 1 of the 8 wavevectors that were calculated. The lowest calculated mode is 13i cm⁻¹ at Γ. It has 48% of its kinetic energy on Cs, 39% on Cl and 13% on Dy. So the crystal would probably distort at 0 K, unless zero-point motion prevents it. Heat can make such a structure stable, which harmonic phonons can't show."]}, "run_times": {"this_property": ["Our DFT code, r²SCAN+rVV10 single point, 130 runs: from 16 s (32 atoms, 16 k-points) to 51 s (64 atoms, 8 k-points) on 16 vCPUs (AMD EPYC), summing to 70 min.", "Our DFT code, r²SCAN DFPT permittivity and Born charges with their ground state (32 atoms, 12 k-points, 16-point k-mesh for the field's response in a reduced basis): 6.8 min on 16 vCPUs (AMD EPYC).", "phonopy, phonon spectrum and thermal properties from given force constants (32 atoms): 15 s on 4 vCPUs (Intel Xeon).", "phonopy, phonon density of states from given force constants (32 atoms): 2 s on 4 vCPUs (Intel Xeon).", "Together these used 20 vCPU-hours."]}}